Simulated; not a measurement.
{"formula": "AgBiF4", "space_group": "P4/mmm", "property": "point defect", "of": {"defect": "Zr on Bi's site"}, "method": {"name": "r²SCAN supercell at one k-point, searched from several starting structures in PBEsol, relaxed in VASP, given its energies by single points in our DFT code, corrected for its size, and set against HSE06's band edges", "program": "VASP 6.6.1 for the supercells' structures, with our DFT code for their energies, our DFT code for the band edges and the permittivity, and pydefect 0.10.1 for the correction", "known_error": "Twenty donors' levels were 0.15 eV from measured ones on average, but the seven deeper than 0.1 eV were 0.4 off and the worst 1.4; formation energies were 0.5 eV off for Schottky and Frenkel pairs, nearly all in halides, and a like calculation of neutral oxygen vacancies was 0.8 eV off. All those tests but the oxygen vacancies' had VASP's energies for the supercells, and not our DFT code's. The cells weren't relaxed again in our DFT code, which would usually change the energies only slightly."}, "notes": ["Charges from +1 to −1 were calculated, in a supercell of 48 atoms whose images lie 9.8 Å apart. There, at one mean-value k-point, away from Γ, VASP relaxed nine defect structures with PBEsol, and then, with r²SCAN, the best at each charge that the defect held. A relaxation stops, often at its first step in the second functional, once it is predicted to gain under 4 meV more in the first or 8 meV in the second, and that gain is counted. One that runs out of steps may have up to 50 meV left. The size correction (after Kumagai and Oba) uses a static permittivity of 9 to 75 by axis.", "Only the nearest neighbours are listed, so longer bonds may be left out. In such a compound of Bi, HSE06's gap may be too wide as well as too narrow, and the levels' depths err with it. The edges' error also passes into the formation energies of charged states, and of those with a shallow or localised carrier.", "The remaining notes are on the crystal's structure and ground state.", "r²SCAN puts Cu's and Ag's filled d levels too high, so such a compound's gap is typically 1 to 2 eV too narrow, and can close.", "With spin–orbit coupling a gap in r²SCAN is usually too narrow, so it needn't be nearer the real one than the gap without."], "caution": "Some of these results are doubtful; see the notes after them.", "structure": {"cell": {"a": 3.957, "c": 5.816}, "sites": [["Ag", "1a", 0, 0, 0], ["Bi", "1d", 0.5, 0.5, 0.5], ["F", "4i", 0, 0.5, 0.2734]], "relaxed_in": "r²SCAN", "starting_structure": "a calculated one, made by putting other elements into a structure from the Materials Project or the Crystallography Open Database and relaxing it with the learned potential PET-OMat"}, "values": {"host_band_gap_eV": 3.81, "stable_charges": [1, 0], "further_charges_may_be_stable": true, "transition_levels": [{"charges": "+1/0", "above_valence_band_eV": 3.8, "below_conduction_band_eV": 0.01, "kind": "shallow donor"}], "formation_energy_with_fermi_level_at_valence_band_top_eV": {"+1": -0.88, "0": 2.92}, "formation_energy_with_fermi_level_in_mid_gap_eV": 1.03, "growth_for_these_energies": {"favours_the_defect": "most", "chemical_potentials_from_elements_at_0_K_eV": {"Zr": -12.49, "Bi": -4.47}, "in_equilibrium_with": ["the phases into which the crystal would decompose, in its place", "solid AgF from our own calculations", "solid AgBi₄F₁₃ (structure by analogy)", "solid Ag₅F₄ from our own calculations", "solid Ag₂ZrF₆ (structure by analogy)"]}}, "ground_state": {"method": "r²SCAN", "program": "our DFT code", "energy_above_hull_meV_per_atom": 19, "magnetic_order": "none"}, "notes_on_the_results": {"notes": ["Aligned by the mean electrostatic potential, HSE06's valence-band top lies 1.08 eV below r²SCAN's, and its conduction-band bottom 0.45 eV above r²SCAN's, whose gap is 2.28 eV with the supercell's settings. These values leave out spin–orbit coupling, which narrows the ground state's gap by 0.49 eV. Unless it is said below, a deep level stays put while those edges move, so its depth changes by that edge's shift.", "The formation energies and levels are from single points in our DFT code with r²SCAN, at the same k-point, on the structures that VASP relaxed: the perfect cell's and the defect's at a charge of +1. The elements' energies are our DFT code's too, as the chemical potentials are. The structures, the spins, the orbitals that decide which states count and the band masses are VASP's. So are r²SCAN's own gap and band edges above.", "The level (+1/0) is shallow: no deeper state of its electron was found by a search that began in PBEsol, and a hydrogen-like model with a calculated band mass of 0.51 free-electron masses binds it by under 0.01 eV.", "At a charge of +1, it has 8 F at 2.16 Å, where Bi had 8 F at 2.38 Å.", "These energies put the crystal 19 meV per atom above its competing phases of other formulas, which is within the functional's error, so it is taken as level with them, which narrows the chemical potentials' range or fixes them.", "Where Zr has a partly filled d or f shell, its levels are less sure, since r²SCAN misplaces such a shell. At a charge of −1 the extra electrons spread widely from each of the search's usual starting structures that settled in PBEsol, whose conduction band lies too low. So three distorted starting structures were relaxed again at a k-point where that band lies 0.80 eV higher. None gave a settled structure with those electrons localised in the gap. A DX centre isn't ruled out.", "F₂ is taken as no richer than at 1000 K and 1 bar, and all else is at 0 K. With the Fermi level less than 0.88 eV above the valence-band top its energy is below zero, so it would form until it had pushed the Fermi level back."]}, "run_times": {"this_property": ["Our DFT code, r²SCAN single point, 4 runs: from 4 s (6 atoms, 96 k-points) to 38 s (48 atoms, 1 k-point) on 4 vCPUs, summing to 82 s.", "Our DFT code, HSE06 single point with band energies (6 atoms, 108 k-points, bands at 2 k-points): 16 s on 16 vCPUs (Intel Xeon).", "Our DFT code, r²SCAN single point with band energies (6 atoms, 216 k-points, bands at 4 k-points): 4 s on 4 vCPUs (AMD EPYC).", "Our DFT code, r²SCAN DFPT Γ-point phonons, permittivity and Born charges with their ground state (6 atoms, 150 k-points, further k-points of its own for the field's response): 51 s on 4 vCPUs (Intel Xeon).", "pydefect, finite-size charge corrections, 11 runs: 2 to 5 s each on 4 vCPUs, summing to 30 s.", "Its runs, timed or not, include those on the perfect crystal, and any on an element, but not those behind its hull of competing phases."]}}